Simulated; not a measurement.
{"series": "O₂ molecules in amorphous In–Ga–Zn oxide (In:Ga:Zn = 2:3:1)", "what_changes": "the site", "about": "These values are gathered from the members' own records, and the series may have further members that aren't given here. A pair of members is compared in the methods that have both. The methods disagree on it if two put it in opposite orders, each by more than any stated margin, and it's otherwise too close to tell if one is within that margin. Signs are counted likewise. A percentage is null where the mean size is within the margin. Agreement between methods doesn't show that they're right.", "quantities": [{"quantity": "the barrier of the lowest hop found at charge 0 (O₂ moves to another place), in eV", "methods_and_checks": ["Plane-wave PAW DFT in our DFT code, in periodic amorphous cells of about 72 metal atoms that a learned potential quenched and r²SCAN relaxed. r²SCAN found the structures, and the hybrids are single points there. DD-PBE0 has 1/ε∞ of exact exchange, and HISS is a double range-separated hybrid. Each site is an O that was chosen beside its cell's widest void. \"HSE06, relaxed\" is no single point, but has each structure converged again in HSE06. At each charge DFT relaxed starting structures about the site. Where a first round of those gave a form of the wanted sort, with an even number of electrons, a learned potential proposed more. The lowest form of that sort was taken, which needn't be the lowest in the cell. Where hops were searched, it then settled, step by step, into any lower minimum that it reaches with its charge kept, either over less than 0.2 eV or, if that minimum is no hop away, by a way no higher than its lowest hop. The film wasn't annealed about it. The two added O stay bonded: as a molecule at 0, a superoxide at −1 and a peroxide at −2. Unlike other even forms, the molecule was relaxed with spin, as a triplet, and has to keep at least 1.4 of its spin of 2 on its own atoms. Two separate added O may lie lower, and so may the charge −4, as two oxide ions. The first starts lay within about 3.5 Å of the chosen O, and were followed wherever they relaxed to. No dispersion correction was added, which would lower a molecule's energy in the film. Its turning and rattling are treated as harmonic vibrations, which is crude in a wide void. A hop moves the defect by over 1.5 Å, or changes which anions are bonded to each other. It keeps its charge all the way, and in r²SCAN has a barrier back of at least 0.15 eV. Ways on which the charge leaves for a band weren't aimed at, and don't count. A hop may only cross the void that it's in, and leaving that can take several times as much, so the lowest doesn't show how mobile it is. It starts beside its cell's widest void, so the barriers to leaving that are probably higher than those between narrower places. Only the triplet's moves to other voids were aimed at, and at most sites only to those in which the molecule has at least 1.6 of its spin. That shuts out narrow voids, and any where it shares its spin with the film's O. A way counts if it keeps 1.4 at every minimum, though it may have less at a saddle. Splitting, or bonding to the film's O as a singlet, may be easier. A hop's barrier is r²SCAN's highest saddle over the start, with no zero-point energy or correction for images. Where it has several, those within 0.1 eV of that one were tested too, and some lower ones, as where its prefactor is large. Its rate adds the waiting time over any of them that lengthens the wait by a quarter or more in some method. An untested one may still be the slowest. A rate is along that one way, and counts no time in any minimum but the start. A hop's end may fall further. A single hop may be undone, so these aren't the activation energies of diffusion. A hop is a site's lowest of its sort in r²SCAN, even where the defect would sooner ionise. A site has no value where none of that sort was converged, and may have none where its search suggests a lower one, so those that have one needn't be typical. Nor has it one in a method in which the hop is shallow, with a filled level at its start or a counted saddle over the conduction edge or within 0.3 eV of it. Of a site's hops that end with the same sort of bonds among anions, only the lowest counts, and none does where a lower way was left unjoined. At 14 sites of seven such defects in two compositions, r²SCAN's search was repeated with about twice the starts and paths. Two, of F and Cl in an O's place, found lower starts and hadn't ended. Of the others' 14 lowest barriers, eight stayed within 0.05 eV, and six fell, by 3 to 23%, so a lower hop is often missed. Converged again in cells four times as large, in r²SCAN at the lower cutoff, 13 barriers moved by 0.06 eV (root mean square; 4% of their mean), and one of them by about 20%. Another, which moves 26 atoms, didn't converge there. At the same structures, 94 r²SCAN barriers, none of them O₂'s, differed in VASP by 0.05 eV (root mean square; 4% of their mean), and the oxide ion's by 9%. Against the RPA at the same structures, 131 barriers of F, Cl, N₂ and the oxide ion differed by 8% in r²SCAN, 4% in HSE06, 5% in DD-PBE0 and 14% in HISS (root mean squares, over their mean of 1.3 eV). These defects' prefactors weren't tested, and nor was the harmonic approximation. We know of no measured barrier or rate that is surely this defect's, so these values are unchecked."], "members": [{"member": "cell 1, site 120", "note": "With electrons at the conduction edge, in some method it may sooner change its charge.", "r²SCAN": 2.48, "HSE06": 2.7, "DD-PBE0": 2.73, "HISS": 2.85, "HSE06, relaxed": 2.68}, {"member": "cell 4, site 130", "note": "With electrons at the conduction edge, in some method it may sooner change its charge.", "r²SCAN": 1.86, "HSE06": 1.84, "DD-PBE0": 1.82, "HISS": 1.8, "HSE06, relaxed": 1.85}, {"member": "cell 6, site 112", "note": "With electrons at the conduction edge, in some method it may sooner change its charge.", "r²SCAN": 0.72, "HSE06": 0.96, "DD-PBE0": 0.95, "HISS": 0.93, "HSE06, relaxed": 0.95}], "agreement": {"margin": 0.05, "all methods": {"on_each_member's_sign": {"agree": 3, "disagree": 0}, "on_each_pair's_order": {"agree": 3, "disagree": 0}}, "HSE06 against r²SCAN": {"on_each_member's_sign": {"agree": 3, "disagree": 0}, "on_each_pair's_order": {"agree": 3, "disagree": 0}, "mean_difference": 0.147, "mean_absolute_difference_as_percent_of_the_mean_size": 9.5, "mean_absolute_difference_in_changes_between_members_as_percent_of_their_mean_size": 14.8}, "DD-PBE0 against r²SCAN": {"on_each_member's_sign": {"agree": 3, "disagree": 0}, "on_each_pair's_order": {"agree": 3, "disagree": 0}, "mean_difference": 0.147, "mean_absolute_difference_as_percent_of_the_mean_size": 10.3, "mean_absolute_difference_in_changes_between_members_as_percent_of_their_mean_size": 16.5}, "HISS against r²SCAN": {"on_each_member's_sign": {"agree": 3, "disagree": 0}, "on_each_pair's_order": {"agree": 3, "disagree": 0}, "mean_difference": 0.173, "mean_absolute_difference_as_percent_of_the_mean_size": 12.6, "mean_absolute_difference_in_changes_between_members_as_percent_of_their_mean_size": 24.4}, "HSE06, relaxed against r²SCAN": {"on_each_member's_sign": {"agree": 3, "disagree": 0}, "on_each_pair's_order": {"agree": 3, "disagree": 0}, "mean_difference": 0.14, "mean_absolute_difference_as_percent_of_the_mean_size": 8.7, "mean_absolute_difference_in_changes_between_members_as_percent_of_their_mean_size": 13.6}}}, {"quantity": "the level (0/−2) from the conduction edge, in eV", "methods_and_checks": ["Plane-wave PAW DFT in our DFT code, in periodic amorphous cells of about 72 metal atoms that a learned potential quenched and r²SCAN relaxed. r²SCAN found the structures, and the hybrids are single points there. DD-PBE0 has 1/ε∞ of exact exchange, and HISS is a double range-separated hybrid. Each site is an O that was chosen beside its cell's widest void. \"HSE06, relaxed\" is no single point, but has each structure converged again in HSE06. At each charge DFT relaxed starting structures about the site. Where a first round of those gave a form of the wanted sort, with an even number of electrons, a learned potential proposed more. The lowest form of that sort was taken, which needn't be the lowest in the cell. Where hops were searched, it then settled, step by step, into any lower minimum that it reaches with its charge kept, either over less than 0.2 eV or, if that minimum is no hop away, by a way no higher than its lowest hop. The film wasn't annealed about it. The two added O stay bonded: as a molecule at 0, a superoxide at −1 and a peroxide at −2. Unlike other even forms, the molecule was relaxed with spin, as a triplet, and has to keep at least 1.4 of its spin of 2 on its own atoms. Two separate added O may lie lower, and so may the charge −4, as two oxide ions. The first starts lay within about 3.5 Å of the chosen O, and were followed wherever they relaxed to. No dispersion correction was added, which would lower a molecule's energy in the film. Its turning and rattling are treated as harmonic vibrations, which is crude in a wide void. A formation energy has the Fermi level at the same method's conduction edge, counts O from ½O₂ at rest, and has Kumagai and Oba's correction for a charge's images. A level (q/q′) is the Fermi level at which those charges' lowest forms tie. Unless they say otherwise, levels are counted from the same method's conduction edge in the perfect cell, with its atoms at rest, so a positive one is in the band. The valence edge is that cell's highest filled level, and a level under it means that the holes would rather be in the band. Two charges' forms may lie at different places, and what is calculated from both then includes the energy of that move. A site that has no such form, as one that traps nothing, has no value. At 30 sites of ten such defects in three compositions, r²SCAN's search was repeated with up to twice the starts and other random shakes. Of their 55 forms, 51 kept their energy within 0.05 eV. The other four differed by 0.3 to 0.5 eV (20 to 35% of r²SCAN's mean gap), two each way, so a search can miss a lower form. In cells four times as large, relaxed again in r²SCAN at the lower cutoff and with no new search, 55 formation energies moved by 0.13 eV, and 39 levels by 0.12 (root mean squares; both about 9% of that gap). Those of charged added O, of two holes and of two trapped electrons moved by up to 0.5. At the same structures, 16 r²SCAN levels differed in VASP by 0.04 eV, and 47 formation energies by 0.08 (root mean squares; 3 and 6% of that gap). From each method's conduction edge, 27 two-electron levels of added O, and of N, F or Cl in an O's place, lay on average 0.60 eV higher in r²SCAN than in the RPA with G₀W₀'s edge, and 0.42 higher in HSE06 (20 and 14% of G₀W₀'s gap). DD-PBE0's and HISS's differed from the RPA's by 2 and 4% of it (root mean squares). No energy or level of this defect in an amorphous film was compared with a measurement, so those and their trends with composition are unchecked. We found no sound measured energy of a peroxide of In, Ga or Zn. In crystals, the enthalpies of making Li₂O₂, SrO₂ and BaO₂ from their metals' oxides and O₂ were compared with measured ones, at 298 K and with r²SCAN's harmonic modes. HSE06's were too high by 0.29 eV for each added O (a root mean square; 49% of their size), which misses our bar of 0.2 eV, DD-PBE0's by 49%, HISS's by 41% and r²SCAN's by 27%. HSE06's changes between metals were off by 17% of the measured changes, within our bar of 50%. HSE06's gap of amorphous InGaZnO₄ is 21% under measured ones, and DD-PBE0's and HISS's are 8 to 9% over."], "members": [{"member": "cell 1, site 120", "note": "Its charges' forms lie 5.8 Å apart.", "r²SCAN": -0.6, "HSE06": -0.77, "DD-PBE0": -1.21, "HISS": -1.25, "HSE06, relaxed": -0.8}, {"member": "cell 2, site 138", "note": "Its charges' forms lie 4.3 Å apart.", "r²SCAN": -0.43, "HSE06": -0.67, "DD-PBE0": -1.09, "HISS": -1.04, "HSE06, relaxed": -0.7}, {"member": "cell 3, site 113", "r²SCAN": -0.58, "HSE06": -0.79, "DD-PBE0": -1.21, "HISS": -1.17, "HSE06, relaxed": -0.84}, {"member": "cell 4, site 130", "r²SCAN": -0.59, "HSE06": -0.86, "DD-PBE0": -1.29, "HISS": -1.28, "HSE06, relaxed": -0.9}, {"member": "cell 5, site 73", "note": "Its charges' forms lie 2.3 Å apart.", "r²SCAN": -0.4, "HSE06": -0.63, "DD-PBE0": -1.07, "HISS": -1.1, "HSE06, relaxed": -0.66}, {"member": "cell 6, site 112", "note": "Its charges' forms lie 5.5 Å apart.", "r²SCAN": -0.19, "HSE06": -0.36, "DD-PBE0": -0.82, "HISS": -0.92, "HSE06, relaxed": -0.4}, {"member": "cell 7, site 109", "note": "Its charges' forms lie 4.3 Å apart.", "r²SCAN": -0.67, "HSE06": -0.88, "DD-PBE0": -1.31, "HISS": -1.34}, {"member": "cell 8, site 99", "r²SCAN": -0.43, "HSE06": -0.65, "DD-PBE0": -1.08, "HISS": -1.1, "HSE06, relaxed": -0.68}], "agreement": {"margin": 0.05, "all methods": {"on_each_member's_sign": {"agree": 8, "disagree": 0}, "on_each_pair's_order": {"agree": 21, "disagree": 0, "too_close_to_tell": 7}}, "HSE06 against r²SCAN": {"on_each_member's_sign": {"agree": 8, "disagree": 0}, "on_each_pair's_order": {"agree": 21, "disagree": 0, "too_close_to_tell": 7}, "mean_difference": -0.215, "mean_absolute_difference_as_percent_of_the_mean_size": 44.2, "mean_absolute_difference_in_changes_between_members_as_percent_of_their_mean_size": 22.4}, "DD-PBE0 against r²SCAN": {"on_each_member's_sign": {"agree": 8, "disagree": 0}, "on_each_pair's_order": {"agree": 21, "disagree": 0, "too_close_to_tell": 7}, "mean_difference": -0.649, "mean_absolute_difference_as_percent_of_the_mean_size": 133.4, "mean_absolute_difference_in_changes_between_members_as_percent_of_their_mean_size": 18.6}, "HISS against r²SCAN": {"on_each_member's_sign": {"agree": 8, "disagree": 0}, "on_each_pair's_order": {"agree": 22, "disagree": 0, "too_close_to_tell": 6}, "mean_difference": -0.664, "mean_absolute_difference_as_percent_of_the_mean_size": 136.5, "mean_absolute_difference_in_changes_between_members_as_percent_of_their_mean_size": 31.1}, "HSE06, relaxed against r²SCAN": {"on_each_member's_sign": {"agree": 7, "disagree": 0}, "on_each_pair's_order": {"agree": 15, "disagree": 0, "too_close_to_tell": 6}, "mean_difference": -0.251, "mean_absolute_difference_as_percent_of_the_mean_size": 54.7, "mean_absolute_difference_in_changes_between_members_as_percent_of_their_mean_size": 26.1}}}, {"quantity": "the level (0/−1) from the conduction edge, in eV", "methods_and_checks": ["Plane-wave PAW DFT in our DFT code, in periodic amorphous cells of about 72 metal atoms that a learned potential quenched and r²SCAN relaxed. r²SCAN found the structures, and the hybrids are single points there. DD-PBE0 has 1/ε∞ of exact exchange, and HISS is a double range-separated hybrid. Each site is an O that was chosen beside its cell's widest void. \"HSE06, relaxed\" is no single point, but has each structure converged again in HSE06. At each charge DFT relaxed starting structures about the site. Where a first round of those gave a form of the wanted sort, with an even number of electrons, a learned potential proposed more. The lowest form of that sort was taken, which needn't be the lowest in the cell. Where hops were searched, it then settled, step by step, into any lower minimum that it reaches with its charge kept, either over less than 0.2 eV or, if that minimum is no hop away, by a way no higher than its lowest hop. The film wasn't annealed about it. The two added O stay bonded: as a molecule at 0, a superoxide at −1 and a peroxide at −2. Unlike other even forms, the molecule was relaxed with spin, as a triplet, and has to keep at least 1.4 of its spin of 2 on its own atoms. Two separate added O may lie lower, and so may the charge −4, as two oxide ions. The first starts lay within about 3.5 Å of the chosen O, and were followed wherever they relaxed to. No dispersion correction was added, which would lower a molecule's energy in the film. Its turning and rattling are treated as harmonic vibrations, which is crude in a wide void. A formation energy has the Fermi level at the same method's conduction edge, counts O from ½O₂ at rest, and has Kumagai and Oba's correction for a charge's images. A level (q/q′) is the Fermi level at which those charges' lowest forms tie. Unless they say otherwise, levels are counted from the same method's conduction edge in the perfect cell, with its atoms at rest, so a positive one is in the band. The valence edge is that cell's highest filled level, and a level under it means that the holes would rather be in the band. Two charges' forms may lie at different places, and what is calculated from both then includes the energy of that move. A site that has no such form, as one that traps nothing, has no value. At 30 sites of ten such defects in three compositions, r²SCAN's search was repeated with up to twice the starts and other random shakes. Of their 55 forms, 51 kept their energy within 0.05 eV. The other four differed by 0.3 to 0.5 eV (20 to 35% of r²SCAN's mean gap), two each way, so a search can miss a lower form. In cells four times as large, relaxed again in r²SCAN at the lower cutoff and with no new search, 55 formation energies moved by 0.13 eV, and 39 levels by 0.12 (root mean squares; both about 9% of that gap). Those of charged added O, of two holes and of two trapped electrons moved by up to 0.5. At the same structures, 16 r²SCAN levels differed in VASP by 0.04 eV, and 47 formation energies by 0.08 (root mean squares; 3 and 6% of that gap). From each method's conduction edge, 27 two-electron levels of added O, and of N, F or Cl in an O's place, lay on average 0.60 eV higher in r²SCAN than in the RPA with G₀W₀'s edge, and 0.42 higher in HSE06 (20 and 14% of G₀W₀'s gap). DD-PBE0's and HISS's differed from the RPA's by 2 and 4% of it (root mean squares). No energy or level of this defect in an amorphous film was compared with a measurement, so those and their trends with composition are unchecked. We found no sound measured energy of a peroxide of In, Ga or Zn. In crystals, the enthalpies of making Li₂O₂, SrO₂ and BaO₂ from their metals' oxides and O₂ were compared with measured ones, at 298 K and with r²SCAN's harmonic modes. HSE06's were too high by 0.29 eV for each added O (a root mean square; 49% of their size), which misses our bar of 0.2 eV, DD-PBE0's by 49%, HISS's by 41% and r²SCAN's by 27%. HSE06's changes between metals were off by 17% of the measured changes, within our bar of 50%. HSE06's gap of amorphous InGaZnO₄ is 21% under measured ones, and DD-PBE0's and HISS's are 8 to 9% over."], "members": [{"member": "cell 1, site 120", "note": "Its charges' forms lie 5.9 Å apart.", "r²SCAN": -0.15, "HSE06": -0.3, "DD-PBE0": -0.75, "HISS": -0.82, "HSE06, relaxed": -0.37}, {"member": "cell 2, site 138", "r²SCAN": -0.33, "HSE06": -0.56, "DD-PBE0": -0.98, "HISS": -1.0, "HSE06, relaxed": -0.59}, {"member": "cell 3, site 113", "r²SCAN": -0.67, "HSE06": -0.94, "DD-PBE0": -1.38, "HISS": -1.46, "HSE06, relaxed": -0.99}, {"member": "cell 4, site 130", "r²SCAN": -0.56, "HSE06": -0.83, "DD-PBE0": -1.28, "HISS": -1.33, "HSE06, relaxed": -0.86}, {"member": "cell 5, site 73", "r²SCAN": -0.35, "HSE06": -0.6, "DD-PBE0": -1.04, "HISS": -1.07, "HSE06, relaxed": -0.63}, {"member": "cell 6, site 112", "note": "Its charges' forms lie 3.2 Å apart.", "r²SCAN": -0.18, "HSE06": -0.34, "DD-PBE0": -0.83, "HISS": -1.01, "HSE06, relaxed": -0.39}, {"member": "cell 7, site 109", "r²SCAN": -0.96, "HSE06": -1.25, "DD-PBE0": -1.68, "HISS": -1.71}, {"member": "cell 8, site 99", "r²SCAN": -0.43, "HSE06": -0.64, "DD-PBE0": -1.06, "HISS": -1.13, "HSE06, relaxed": -0.7}], "agreement": {"margin": 0.05, "all methods": {"on_each_member's_sign": {"agree": 8, "disagree": 0}, "on_each_pair's_order": {"agree": 24, "disagree": 0, "too_close_to_tell": 4}}, "HSE06 against r²SCAN": {"on_each_member's_sign": {"agree": 8, "disagree": 0}, "on_each_pair's_order": {"agree": 25, "disagree": 0, "too_close_to_tell": 3}, "mean_difference": -0.229, "mean_absolute_difference_as_percent_of_the_mean_size": 50.4, "mean_absolute_difference_in_changes_between_members_as_percent_of_their_mean_size": 19.5}, "DD-PBE0 against r²SCAN": {"on_each_member's_sign": {"agree": 8, "disagree": 0}, "on_each_pair's_order": {"agree": 25, "disagree": 0, "too_close_to_tell": 3}, "mean_difference": -0.671, "mean_absolute_difference_as_percent_of_the_mean_size": 147.9, "mean_absolute_difference_in_changes_between_members_as_percent_of_their_mean_size": 17.0}, "HISS against r²SCAN": {"on_each_member's_sign": {"agree": 8, "disagree": 0}, "on_each_pair's_order": {"agree": 25, "disagree": 0, "too_close_to_tell": 3}, "mean_difference": -0.738, "mean_absolute_difference_as_percent_of_the_mean_size": 162.5, "mean_absolute_difference_in_changes_between_members_as_percent_of_their_mean_size": 22.0}, "HSE06, relaxed against r²SCAN": {"on_each_member's_sign": {"agree": 7, "disagree": 0}, "on_each_pair's_order": {"agree": 19, "disagree": 0, "too_close_to_tell": 2}, "mean_difference": -0.266, "mean_absolute_difference_as_percent_of_the_mean_size": 69.7, "mean_absolute_difference_in_changes_between_members_as_percent_of_their_mean_size": 21.1}}}, {"quantity": "the level (−1/−2) from the conduction edge, in eV", "methods_and_checks": ["Plane-wave PAW DFT in our DFT code, in periodic amorphous cells of about 72 metal atoms that a learned potential quenched and r²SCAN relaxed. r²SCAN found the structures, and the hybrids are single points there. DD-PBE0 has 1/ε∞ of exact exchange, and HISS is a double range-separated hybrid. Each site is an O that was chosen beside its cell's widest void. \"HSE06, relaxed\" is no single point, but has each structure converged again in HSE06. At each charge DFT relaxed starting structures about the site. Where a first round of those gave a form of the wanted sort, with an even number of electrons, a learned potential proposed more. The lowest form of that sort was taken, which needn't be the lowest in the cell. Where hops were searched, it then settled, step by step, into any lower minimum that it reaches with its charge kept, either over less than 0.2 eV or, if that minimum is no hop away, by a way no higher than its lowest hop. The film wasn't annealed about it. The two added O stay bonded: as a molecule at 0, a superoxide at −1 and a peroxide at −2. Unlike other even forms, the molecule was relaxed with spin, as a triplet, and has to keep at least 1.4 of its spin of 2 on its own atoms. Two separate added O may lie lower, and so may the charge −4, as two oxide ions. The first starts lay within about 3.5 Å of the chosen O, and were followed wherever they relaxed to. No dispersion correction was added, which would lower a molecule's energy in the film. Its turning and rattling are treated as harmonic vibrations, which is crude in a wide void. A formation energy has the Fermi level at the same method's conduction edge, counts O from ½O₂ at rest, and has Kumagai and Oba's correction for a charge's images. A level (q/q′) is the Fermi level at which those charges' lowest forms tie. Unless they say otherwise, levels are counted from the same method's conduction edge in the perfect cell, with its atoms at rest, so a positive one is in the band. The valence edge is that cell's highest filled level, and a level under it means that the holes would rather be in the band. Two charges' forms may lie at different places, and what is calculated from both then includes the energy of that move. A site that has no such form, as one that traps nothing, has no value. At 30 sites of ten such defects in three compositions, r²SCAN's search was repeated with up to twice the starts and other random shakes. Of their 55 forms, 51 kept their energy within 0.05 eV. The other four differed by 0.3 to 0.5 eV (20 to 35% of r²SCAN's mean gap), two each way, so a search can miss a lower form. In cells four times as large, relaxed again in r²SCAN at the lower cutoff and with no new search, 55 formation energies moved by 0.13 eV, and 39 levels by 0.12 (root mean squares; both about 9% of that gap). Those of charged added O, of two holes and of two trapped electrons moved by up to 0.5. At the same structures, 16 r²SCAN levels differed in VASP by 0.04 eV, and 47 formation energies by 0.08 (root mean squares; 3 and 6% of that gap). From each method's conduction edge, 27 two-electron levels of added O, and of N, F or Cl in an O's place, lay on average 0.60 eV higher in r²SCAN than in the RPA with G₀W₀'s edge, and 0.42 higher in HSE06 (20 and 14% of G₀W₀'s gap). DD-PBE0's and HISS's differed from the RPA's by 2 and 4% of it (root mean squares). No energy or level of this defect in an amorphous film was compared with a measurement, so those and their trends with composition are unchecked. We found no sound measured energy of a peroxide of In, Ga or Zn. In crystals, the enthalpies of making Li₂O₂, SrO₂ and BaO₂ from their metals' oxides and O₂ were compared with measured ones, at 298 K and with r²SCAN's harmonic modes. HSE06's were too high by 0.29 eV for each added O (a root mean square; 49% of their size), which misses our bar of 0.2 eV, DD-PBE0's by 49%, HISS's by 41% and r²SCAN's by 27%. HSE06's changes between metals were off by 17% of the measured changes, within our bar of 50%. HSE06's gap of amorphous InGaZnO₄ is 21% under measured ones, and DD-PBE0's and HISS's are 8 to 9% over."], "members": [{"member": "cell 1, site 120", "r²SCAN": -1.04, "HSE06": -1.23, "DD-PBE0": -1.67, "HISS": -1.68, "HSE06, relaxed": -1.24}, {"member": "cell 2, site 138", "note": "Its charges' forms lie 4.3 Å apart.", "r²SCAN": -0.53, "HSE06": -0.77, "DD-PBE0": -1.19, "HISS": -1.09, "HSE06, relaxed": -0.82}, {"member": "cell 3, site 113", "r²SCAN": -0.5, "HSE06": -0.63, "DD-PBE0": -1.03, "HISS": -0.88, "HSE06, relaxed": -0.69}, {"member": "cell 4, site 130", "r²SCAN": -0.62, "HSE06": -0.88, "DD-PBE0": -1.3, "HISS": -1.24, "HSE06, relaxed": -0.94}, {"member": "cell 5, site 73", "note": "Its charges' forms lie 3.0 Å apart.", "r²SCAN": -0.45, "HSE06": -0.66, "DD-PBE0": -1.09, "HISS": -1.13, "HSE06, relaxed": -0.7}, {"member": "cell 6, site 112", "note": "Its charges' forms lie 5.3 Å apart.", "r²SCAN": -0.19, "HSE06": -0.38, "DD-PBE0": -0.82, "HISS": -0.82, "HSE06, relaxed": -0.41}, {"member": "cell 7, site 109", "note": "Its charges' forms lie 4.5 Å apart.", "r²SCAN": -0.37, "HSE06": -0.51, "DD-PBE0": -0.94, "HISS": -0.98, "HSE06, relaxed": -0.56}, {"member": "cell 8, site 99", "r²SCAN": -0.44, "HSE06": -0.67, "DD-PBE0": -1.09, "HISS": -1.08, "HSE06, relaxed": -0.67}], "agreement": {"margin": 0.05, "all methods": {"on_each_member's_sign": {"agree": 8, "disagree": 0}, "on_each_pair's_order": {"agree": 21, "disagree": 2, "too_close_to_tell": 5}}, "HSE06 against r²SCAN": {"on_each_member's_sign": {"agree": 8, "disagree": 0}, "on_each_pair's_order": {"agree": 24, "disagree": 0, "too_close_to_tell": 4}, "mean_difference": -0.199, "mean_absolute_difference_as_percent_of_the_mean_size": 38.4, "mean_absolute_difference_in_changes_between_members_as_percent_of_their_mean_size": 20.6}, "DD-PBE0 against r²SCAN": {"on_each_member's_sign": {"agree": 8, "disagree": 0}, "on_each_pair's_order": {"agree": 24, "disagree": 1, "too_close_to_tell": 3}, "mean_difference": -0.624, "mean_absolute_difference_as_percent_of_the_mean_size": 120.5, "mean_absolute_difference_in_changes_between_members_as_percent_of_their_mean_size": 20.9}, "HISS against r²SCAN": {"on_each_member's_sign": {"agree": 8, "disagree": 0}, "on_each_pair's_order": {"agree": 21, "disagree": 2, "too_close_to_tell": 5}, "mean_difference": -0.595, "mean_absolute_difference_as_percent_of_the_mean_size": 115.0, "mean_absolute_difference_in_changes_between_members_as_percent_of_their_mean_size": 34.6}, "HSE06, relaxed against r²SCAN": {"on_each_member's_sign": {"agree": 8, "disagree": 0}, "on_each_pair's_order": {"agree": 24, "disagree": 0, "too_close_to_tell": 4}, "mean_difference": -0.236, "mean_absolute_difference_as_percent_of_the_mean_size": 45.7, "mean_absolute_difference_in_changes_between_members_as_percent_of_their_mean_size": 20.9}}}, {"quantity": "the correlation energy U, which is the second electron's level less the first's, in eV", "methods_and_checks": ["Plane-wave PAW DFT in our DFT code, in periodic amorphous cells of about 72 metal atoms that a learned potential quenched and r²SCAN relaxed. r²SCAN found the structures, and the hybrids are single points there. DD-PBE0 has 1/ε∞ of exact exchange, and HISS is a double range-separated hybrid. Each site is an O that was chosen beside its cell's widest void. \"HSE06, relaxed\" is no single point, but has each structure converged again in HSE06. At each charge DFT relaxed starting structures about the site. Where a first round of those gave a form of the wanted sort, with an even number of electrons, a learned potential proposed more. The lowest form of that sort was taken, which needn't be the lowest in the cell. Where hops were searched, it then settled, step by step, into any lower minimum that it reaches with its charge kept, either over less than 0.2 eV or, if that minimum is no hop away, by a way no higher than its lowest hop. The film wasn't annealed about it. The two added O stay bonded: as a molecule at 0, a superoxide at −1 and a peroxide at −2. Unlike other even forms, the molecule was relaxed with spin, as a triplet, and has to keep at least 1.4 of its spin of 2 on its own atoms. Two separate added O may lie lower, and so may the charge −4, as two oxide ions. The first starts lay within about 3.5 Å of the chosen O, and were followed wherever they relaxed to. No dispersion correction was added, which would lower a molecule's energy in the film. Its turning and rattling are treated as harmonic vibrations, which is crude in a wide void. A formation energy has the Fermi level at the same method's conduction edge, counts O from ½O₂ at rest, and has Kumagai and Oba's correction for a charge's images. A level (q/q′) is the Fermi level at which those charges' lowest forms tie. Unless they say otherwise, levels are counted from the same method's conduction edge in the perfect cell, with its atoms at rest, so a positive one is in the band. The valence edge is that cell's highest filled level, and a level under it means that the holes would rather be in the band. Two charges' forms may lie at different places, and what is calculated from both then includes the energy of that move. A site that has no such form, as one that traps nothing, has no value. At 30 sites of ten such defects in three compositions, r²SCAN's search was repeated with up to twice the starts and other random shakes. Of their 55 forms, 51 kept their energy within 0.05 eV. The other four differed by 0.3 to 0.5 eV (20 to 35% of r²SCAN's mean gap), two each way, so a search can miss a lower form. In cells four times as large, relaxed again in r²SCAN at the lower cutoff and with no new search, 55 formation energies moved by 0.13 eV, and 39 levels by 0.12 (root mean squares; both about 9% of that gap). Those of charged added O, of two holes and of two trapped electrons moved by up to 0.5. At the same structures, 16 r²SCAN levels differed in VASP by 0.04 eV, and 47 formation energies by 0.08 (root mean squares; 3 and 6% of that gap). From each method's conduction edge, 27 two-electron levels of added O, and of N, F or Cl in an O's place, lay on average 0.60 eV higher in r²SCAN than in the RPA with G₀W₀'s edge, and 0.42 higher in HSE06 (20 and 14% of G₀W₀'s gap). DD-PBE0's and HISS's differed from the RPA's by 2 and 4% of it (root mean squares). No energy or level of this defect in an amorphous film was compared with a measurement, so those and their trends with composition are unchecked. We found no sound measured energy of a peroxide of In, Ga or Zn. In crystals, the enthalpies of making Li₂O₂, SrO₂ and BaO₂ from their metals' oxides and O₂ were compared with measured ones, at 298 K and with r²SCAN's harmonic modes. HSE06's were too high by 0.29 eV for each added O (a root mean square; 49% of their size), which misses our bar of 0.2 eV, DD-PBE0's by 49%, HISS's by 41% and r²SCAN's by 27%. HSE06's changes between metals were off by 17% of the measured changes, within our bar of 50%. HSE06's gap of amorphous InGaZnO₄ is 21% under measured ones, and DD-PBE0's and HISS's are 8 to 9% over."], "members": [{"member": "cell 1, site 120", "note": "Its charges' forms lie up to 5.9 Å apart.", "r²SCAN": -0.89, "HSE06": -0.93, "DD-PBE0": -0.92, "HISS": -0.86, "HSE06, relaxed": -0.87}, {"member": "cell 2, site 138", "note": "Its charges' forms lie up to 4.3 Å apart.", "r²SCAN": -0.2, "HSE06": -0.21, "DD-PBE0": -0.21, "HISS": -0.09, "HSE06, relaxed": -0.23}, {"member": "cell 3, site 113", "r²SCAN": 0.17, "HSE06": 0.31, "DD-PBE0": 0.35, "HISS": 0.57, "HSE06, relaxed": 0.3}, {"member": "cell 4, site 130", "r²SCAN": -0.05, "HSE06": -0.05, "DD-PBE0": -0.02, "HISS": 0.09, "HSE06, relaxed": -0.08}, {"member": "cell 5, site 73", "note": "Its charges' forms lie up to 3.0 Å apart.", "r²SCAN": -0.11, "HSE06": -0.05, "DD-PBE0": -0.05, "HISS": -0.07, "HSE06, relaxed": -0.07}, {"member": "cell 6, site 112", "note": "Its charges' forms lie up to 5.5 Å apart.", "r²SCAN": -0.01, "HSE06": -0.03, "DD-PBE0": 0.01, "HISS": 0.2, "HSE06, relaxed": -0.02}, {"member": "cell 7, site 109", "note": "Its charges' forms lie up to 4.5 Å apart.", "r²SCAN": 0.59, "HSE06": 0.74, "DD-PBE0": 0.74, "HISS": 0.73}, {"member": "cell 8, site 99", "r²SCAN": -0.01, "HSE06": -0.03, "DD-PBE0": -0.03, "HISS": 0.05, "HSE06, relaxed": 0.03}], "agreement": {"margin": 0.05, "all methods": {"on_each_member's_sign": {"agree": 4, "disagree": 1, "too_close_to_tell": 3}, "on_each_pair's_order": {"agree": 21, "disagree": 0, "too_close_to_tell": 7}}, "HSE06 against r²SCAN": {"on_each_member's_sign": {"agree": 4, "disagree": 0, "too_close_to_tell": 4}, "on_each_pair's_order": {"agree": 22, "disagree": 0, "too_close_to_tell": 6}, "mean_difference": 0.0325, "mean_absolute_difference_as_percent_of_the_mean_size": 21.7, "mean_absolute_difference_in_changes_between_members_as_percent_of_their_mean_size": 19.0}, "DD-PBE0 against r²SCAN": {"on_each_member's_sign": {"agree": 4, "disagree": 0, "too_close_to_tell": 4}, "on_each_pair's_order": {"agree": 23, "disagree": 0, "too_close_to_tell": 5}, "mean_difference": 0.0475, "mean_absolute_difference_as_percent_of_the_mean_size": 24.6, "mean_absolute_difference_in_changes_between_members_as_percent_of_their_mean_size": 20.2}, "HISS against r²SCAN": {"on_each_member's_sign": {"agree": 5, "disagree": 0, "too_close_to_tell": 3}, "on_each_pair's_order": {"agree": 24, "disagree": 0, "too_close_to_tell": 4}, "mean_difference": 0.141, "mean_absolute_difference_as_percent_of_the_mean_size": 55.7, "mean_absolute_difference_in_changes_between_members_as_percent_of_their_mean_size": 29.6}, "HSE06, relaxed against r²SCAN": {"on_each_member's_sign": {"agree": 4, "disagree": 0, "too_close_to_tell": 3}, "on_each_pair's_order": {"agree": 16, "disagree": 0, "too_close_to_tell": 5}, "mean_difference": 0.0229, "mean_absolute_difference_as_percent_of_the_mean_size": 20.8, "mean_absolute_difference_in_changes_between_members_as_percent_of_their_mean_size": 18.3}}}, {"quantity": "the formation energy at charge 0, in eV", "methods_and_checks": ["Plane-wave PAW DFT in our DFT code, in periodic amorphous cells of about 72 metal atoms that a learned potential quenched and r²SCAN relaxed. r²SCAN found the structures, and the hybrids are single points there. DD-PBE0 has 1/ε∞ of exact exchange, and HISS is a double range-separated hybrid. Each site is an O that was chosen beside its cell's widest void. \"HSE06, relaxed\" is no single point, but has each structure converged again in HSE06. At each charge DFT relaxed starting structures about the site. Where a first round of those gave a form of the wanted sort, with an even number of electrons, a learned potential proposed more. The lowest form of that sort was taken, which needn't be the lowest in the cell. Where hops were searched, it then settled, step by step, into any lower minimum that it reaches with its charge kept, either over less than 0.2 eV or, if that minimum is no hop away, by a way no higher than its lowest hop. The film wasn't annealed about it. The two added O stay bonded: as a molecule at 0, a superoxide at −1 and a peroxide at −2. Unlike other even forms, the molecule was relaxed with spin, as a triplet, and has to keep at least 1.4 of its spin of 2 on its own atoms. Two separate added O may lie lower, and so may the charge −4, as two oxide ions. The first starts lay within about 3.5 Å of the chosen O, and were followed wherever they relaxed to. No dispersion correction was added, which would lower a molecule's energy in the film. Its turning and rattling are treated as harmonic vibrations, which is crude in a wide void. A formation energy has the Fermi level at the same method's conduction edge, counts O from ½O₂ at rest, and has Kumagai and Oba's correction for a charge's images. A level (q/q′) is the Fermi level at which those charges' lowest forms tie. Unless they say otherwise, levels are counted from the same method's conduction edge in the perfect cell, with its atoms at rest, so a positive one is in the band. The valence edge is that cell's highest filled level, and a level under it means that the holes would rather be in the band. Two charges' forms may lie at different places, and what is calculated from both then includes the energy of that move. A site that has no such form, as one that traps nothing, has no value. At 30 sites of ten such defects in three compositions, r²SCAN's search was repeated with up to twice the starts and other random shakes. Of their 55 forms, 51 kept their energy within 0.05 eV. The other four differed by 0.3 to 0.5 eV (20 to 35% of r²SCAN's mean gap), two each way, so a search can miss a lower form. In cells four times as large, relaxed again in r²SCAN at the lower cutoff and with no new search, 55 formation energies moved by 0.13 eV, and 39 levels by 0.12 (root mean squares; both about 9% of that gap). Those of charged added O, of two holes and of two trapped electrons moved by up to 0.5. At the same structures, 16 r²SCAN levels differed in VASP by 0.04 eV, and 47 formation energies by 0.08 (root mean squares; 3 and 6% of that gap). From each method's conduction edge, 27 two-electron levels of added O, and of N, F or Cl in an O's place, lay on average 0.60 eV higher in r²SCAN than in the RPA with G₀W₀'s edge, and 0.42 higher in HSE06 (20 and 14% of G₀W₀'s gap). DD-PBE0's and HISS's differed from the RPA's by 2 and 4% of it (root mean squares). No energy or level of this defect in an amorphous film was compared with a measurement, so those and their trends with composition are unchecked. We found no sound measured energy of a peroxide of In, Ga or Zn. In crystals, the enthalpies of making Li₂O₂, SrO₂ and BaO₂ from their metals' oxides and O₂ were compared with measured ones, at 298 K and with r²SCAN's harmonic modes. HSE06's were too high by 0.29 eV for each added O (a root mean square; 49% of their size), which misses our bar of 0.2 eV, DD-PBE0's by 49%, HISS's by 41% and r²SCAN's by 27%. HSE06's changes between metals were off by 17% of the measured changes, within our bar of 50%. HSE06's gap of amorphous InGaZnO₄ is 21% under measured ones, and DD-PBE0's and HISS's are 8 to 9% over."], "members": [{"member": "cell 1, site 120", "r²SCAN": 0.74, "HSE06": 1.16, "DD-PBE0": 1.14, "HISS": 1.11, "HSE06, relaxed": 1.15}, {"member": "cell 2, site 138", "r²SCAN": 0.77, "HSE06": 1.26, "DD-PBE0": 1.24, "HISS": 1.19, "HSE06, relaxed": 1.24}, {"member": "cell 3, site 113", "r²SCAN": 0.59, "HSE06": 1.02, "DD-PBE0": 0.99, "HISS": 0.91, "HSE06, relaxed": 1.04}, {"member": "cell 4, site 130", "r²SCAN": 0.7, "HSE06": 1.23, "DD-PBE0": 1.21, "HISS": 1.19, "HSE06, relaxed": 1.2}, {"member": "cell 5, site 73", "r²SCAN": 0.81, "HSE06": 1.3, "DD-PBE0": 1.29, "HISS": 1.3, "HSE06, relaxed": 1.29}, {"member": "cell 6, site 112", "r²SCAN": -0.09, "HSE06": 0.15, "DD-PBE0": 0.14, "HISS": 0.12, "HSE06, relaxed": 0.14}, {"member": "cell 7, site 109", "r²SCAN": 1.38, "HSE06": 1.91, "DD-PBE0": 1.88, "HISS": 1.83}, {"member": "cell 8, site 99", "r²SCAN": 0.7, "HSE06": 1.19, "DD-PBE0": 1.18, "HISS": 1.18, "HSE06, relaxed": 1.17}], "agreement": {"margin": 0.05, "all methods": {"on_each_member's_sign": {"agree": 7, "disagree": 1}, "on_each_pair's_order": {"agree": 21, "disagree": 0, "too_close_to_tell": 7}}, "HSE06 against r²SCAN": {"on_each_member's_sign": {"agree": 7, "disagree": 1}, "on_each_pair's_order": {"agree": 22, "disagree": 0, "too_close_to_tell": 6}, "mean_difference": 0.453, "mean_absolute_difference_as_percent_of_the_mean_size": 62.6, "mean_absolute_difference_in_changes_between_members_as_percent_of_their_mean_size": 23.7}, "DD-PBE0 against r²SCAN": {"on_each_member's_sign": {"agree": 7, "disagree": 1}, "on_each_pair's_order": {"agree": 22, "disagree": 0, "too_close_to_tell": 6}, "mean_difference": 0.434, "mean_absolute_difference_as_percent_of_the_mean_size": 60.0, "mean_absolute_difference_in_changes_between_members_as_percent_of_their_mean_size": 23.3}, "HISS against r²SCAN": {"on_each_member's_sign": {"agree": 7, "disagree": 1}, "on_each_pair's_order": {"agree": 21, "disagree": 0, "too_close_to_tell": 7}, "mean_difference": 0.404, "mean_absolute_difference_as_percent_of_the_mean_size": 55.9, "mean_absolute_difference_in_changes_between_members_as_percent_of_their_mean_size": 27.2}, "HSE06, relaxed against r²SCAN": {"on_each_member's_sign": {"agree": 6, "disagree": 1}, "on_each_pair's_order": {"agree": 15, "disagree": 0, "too_close_to_tell": 6}, "mean_difference": 0.43, "mean_absolute_difference_as_percent_of_the_mean_size": 68.4, "mean_absolute_difference_in_changes_between_members_as_percent_of_their_mean_size": 31.3}}}, {"quantity": "the formation energy at charge −1, in eV", "methods_and_checks": ["Plane-wave PAW DFT in our DFT code, in periodic amorphous cells of about 72 metal atoms that a learned potential quenched and r²SCAN relaxed. r²SCAN found the structures, and the hybrids are single points there. DD-PBE0 has 1/ε∞ of exact exchange, and HISS is a double range-separated hybrid. Each site is an O that was chosen beside its cell's widest void. \"HSE06, relaxed\" is no single point, but has each structure converged again in HSE06. At each charge DFT relaxed starting structures about the site. Where a first round of those gave a form of the wanted sort, with an even number of electrons, a learned potential proposed more. The lowest form of that sort was taken, which needn't be the lowest in the cell. Where hops were searched, it then settled, step by step, into any lower minimum that it reaches with its charge kept, either over less than 0.2 eV or, if that minimum is no hop away, by a way no higher than its lowest hop. The film wasn't annealed about it. The two added O stay bonded: as a molecule at 0, a superoxide at −1 and a peroxide at −2. Unlike other even forms, the molecule was relaxed with spin, as a triplet, and has to keep at least 1.4 of its spin of 2 on its own atoms. Two separate added O may lie lower, and so may the charge −4, as two oxide ions. The first starts lay within about 3.5 Å of the chosen O, and were followed wherever they relaxed to. No dispersion correction was added, which would lower a molecule's energy in the film. Its turning and rattling are treated as harmonic vibrations, which is crude in a wide void. A formation energy has the Fermi level at the same method's conduction edge, counts O from ½O₂ at rest, and has Kumagai and Oba's correction for a charge's images. A level (q/q′) is the Fermi level at which those charges' lowest forms tie. Unless they say otherwise, levels are counted from the same method's conduction edge in the perfect cell, with its atoms at rest, so a positive one is in the band. The valence edge is that cell's highest filled level, and a level under it means that the holes would rather be in the band. Two charges' forms may lie at different places, and what is calculated from both then includes the energy of that move. A site that has no such form, as one that traps nothing, has no value. At 30 sites of ten such defects in three compositions, r²SCAN's search was repeated with up to twice the starts and other random shakes. Of their 55 forms, 51 kept their energy within 0.05 eV. The other four differed by 0.3 to 0.5 eV (20 to 35% of r²SCAN's mean gap), two each way, so a search can miss a lower form. In cells four times as large, relaxed again in r²SCAN at the lower cutoff and with no new search, 55 formation energies moved by 0.13 eV, and 39 levels by 0.12 (root mean squares; both about 9% of that gap). Those of charged added O, of two holes and of two trapped electrons moved by up to 0.5. At the same structures, 16 r²SCAN levels differed in VASP by 0.04 eV, and 47 formation energies by 0.08 (root mean squares; 3 and 6% of that gap). From each method's conduction edge, 27 two-electron levels of added O, and of N, F or Cl in an O's place, lay on average 0.60 eV higher in r²SCAN than in the RPA with G₀W₀'s edge, and 0.42 higher in HSE06 (20 and 14% of G₀W₀'s gap). DD-PBE0's and HISS's differed from the RPA's by 2 and 4% of it (root mean squares). No energy or level of this defect in an amorphous film was compared with a measurement, so those and their trends with composition are unchecked. We found no sound measured energy of a peroxide of In, Ga or Zn. In crystals, the enthalpies of making Li₂O₂, SrO₂ and BaO₂ from their metals' oxides and O₂ were compared with measured ones, at 298 K and with r²SCAN's harmonic modes. HSE06's were too high by 0.29 eV for each added O (a root mean square; 49% of their size), which misses our bar of 0.2 eV, DD-PBE0's by 49%, HISS's by 41% and r²SCAN's by 27%. HSE06's changes between metals were off by 17% of the measured changes, within our bar of 50%. HSE06's gap of amorphous InGaZnO₄ is 21% under measured ones, and DD-PBE0's and HISS's are 8 to 9% over."], "members": [{"member": "cell 1, site 120", "r²SCAN": 0.58, "HSE06": 0.86, "DD-PBE0": 0.39, "HISS": 0.28, "HSE06, relaxed": 0.78}, {"member": "cell 2, site 138", "r²SCAN": 0.45, "HSE06": 0.7, "DD-PBE0": 0.25, "HISS": 0.19, "HSE06, relaxed": 0.66}, {"member": "cell 3, site 113", "r²SCAN": -0.08, "HSE06": 0.08, "DD-PBE0": -0.39, "HISS": -0.54, "HSE06, relaxed": 0.05}, {"member": "cell 4, site 130", "r²SCAN": 0.13, "HSE06": 0.39, "DD-PBE0": -0.07, "HISS": -0.14, "HSE06, relaxed": 0.34}, {"member": "cell 5, site 73", "r²SCAN": 0.47, "HSE06": 0.7, "DD-PBE0": 0.25, "HISS": 0.23, "HSE06, relaxed": 0.66}, {"member": "cell 6, site 112", "r²SCAN": -0.27, "HSE06": -0.2, "DD-PBE0": -0.68, "HISS": -0.9, "HSE06, relaxed": -0.25}, {"member": "cell 7, site 109", "r²SCAN": 0.42, "HSE06": 0.66, "DD-PBE0": 0.2, "HISS": 0.12, "HSE06, relaxed": 0.6}, {"member": "cell 8, site 99", "r²SCAN": 0.27, "HSE06": 0.55, "DD-PBE0": 0.11, "HISS": 0.06, "HSE06, relaxed": 0.47}], "agreement": {"margin": 0.05, "all methods": {"on_each_member's_sign": {"agree": 6, "disagree": 2}, "on_each_pair's_order": {"agree": 24, "disagree": 0, "too_close_to_tell": 4}}, "HSE06 against r²SCAN": {"on_each_member's_sign": {"agree": 7, "disagree": 1}, "on_each_pair's_order": {"agree": 25, "disagree": 0, "too_close_to_tell": 3}, "mean_difference": 0.221, "mean_absolute_difference_as_percent_of_the_mean_size": 66.3, "mean_absolute_difference_in_changes_between_members_as_percent_of_their_mean_size": 22.1}, "DD-PBE0 against r²SCAN": {"on_each_member's_sign": {"agree": 7, "disagree": 1}, "on_each_pair's_order": {"agree": 25, "disagree": 0, "too_close_to_tell": 3}, "mean_difference": -0.239, "mean_absolute_difference_as_percent_of_the_mean_size": 71.5, "mean_absolute_difference_in_changes_between_members_as_percent_of_their_mean_size": 24.8}, "HISS against r²SCAN": {"on_each_member's_sign": {"agree": 7, "disagree": 1}, "on_each_pair's_order": {"agree": 24, "disagree": 0, "too_close_to_tell": 4}, "mean_difference": -0.334, "mean_absolute_difference_as_percent_of_the_mean_size": 100.0, "mean_absolute_difference_in_changes_between_members_as_percent_of_their_mean_size": 42.7}, "HSE06, relaxed against r²SCAN": {"on_each_member's_sign": {"agree": 7, "disagree": 0, "too_close_to_tell": 1}, "on_each_pair's_order": {"agree": 25, "disagree": 0, "too_close_to_tell": 3}, "mean_difference": 0.168, "mean_absolute_difference_as_percent_of_the_mean_size": 50.2, "mean_absolute_difference_in_changes_between_members_as_percent_of_their_mean_size": 18.3}}}, {"quantity": "the formation energy at charge −2, in eV", "methods_and_checks": ["Plane-wave PAW DFT in our DFT code, in periodic amorphous cells of about 72 metal atoms that a learned potential quenched and r²SCAN relaxed. r²SCAN found the structures, and the hybrids are single points there. DD-PBE0 has 1/ε∞ of exact exchange, and HISS is a double range-separated hybrid. Each site is an O that was chosen beside its cell's widest void. \"HSE06, relaxed\" is no single point, but has each structure converged again in HSE06. At each charge DFT relaxed starting structures about the site. Where a first round of those gave a form of the wanted sort, with an even number of electrons, a learned potential proposed more. The lowest form of that sort was taken, which needn't be the lowest in the cell. Where hops were searched, it then settled, step by step, into any lower minimum that it reaches with its charge kept, either over less than 0.2 eV or, if that minimum is no hop away, by a way no higher than its lowest hop. The film wasn't annealed about it. The two added O stay bonded: as a molecule at 0, a superoxide at −1 and a peroxide at −2. Unlike other even forms, the molecule was relaxed with spin, as a triplet, and has to keep at least 1.4 of its spin of 2 on its own atoms. Two separate added O may lie lower, and so may the charge −4, as two oxide ions. The first starts lay within about 3.5 Å of the chosen O, and were followed wherever they relaxed to. No dispersion correction was added, which would lower a molecule's energy in the film. Its turning and rattling are treated as harmonic vibrations, which is crude in a wide void. A formation energy has the Fermi level at the same method's conduction edge, counts O from ½O₂ at rest, and has Kumagai and Oba's correction for a charge's images. A level (q/q′) is the Fermi level at which those charges' lowest forms tie. Unless they say otherwise, levels are counted from the same method's conduction edge in the perfect cell, with its atoms at rest, so a positive one is in the band. The valence edge is that cell's highest filled level, and a level under it means that the holes would rather be in the band. Two charges' forms may lie at different places, and what is calculated from both then includes the energy of that move. A site that has no such form, as one that traps nothing, has no value. At 30 sites of ten such defects in three compositions, r²SCAN's search was repeated with up to twice the starts and other random shakes. Of their 55 forms, 51 kept their energy within 0.05 eV. The other four differed by 0.3 to 0.5 eV (20 to 35% of r²SCAN's mean gap), two each way, so a search can miss a lower form. In cells four times as large, relaxed again in r²SCAN at the lower cutoff and with no new search, 55 formation energies moved by 0.13 eV, and 39 levels by 0.12 (root mean squares; both about 9% of that gap). Those of charged added O, of two holes and of two trapped electrons moved by up to 0.5. At the same structures, 16 r²SCAN levels differed in VASP by 0.04 eV, and 47 formation energies by 0.08 (root mean squares; 3 and 6% of that gap). From each method's conduction edge, 27 two-electron levels of added O, and of N, F or Cl in an O's place, lay on average 0.60 eV higher in r²SCAN than in the RPA with G₀W₀'s edge, and 0.42 higher in HSE06 (20 and 14% of G₀W₀'s gap). DD-PBE0's and HISS's differed from the RPA's by 2 and 4% of it (root mean squares). No energy or level of this defect in an amorphous film was compared with a measurement, so those and their trends with composition are unchecked. We found no sound measured energy of a peroxide of In, Ga or Zn. In crystals, the enthalpies of making Li₂O₂, SrO₂ and BaO₂ from their metals' oxides and O₂ were compared with measured ones, at 298 K and with r²SCAN's harmonic modes. HSE06's were too high by 0.29 eV for each added O (a root mean square; 49% of their size), which misses our bar of 0.2 eV, DD-PBE0's by 49%, HISS's by 41% and r²SCAN's by 27%. HSE06's changes between metals were off by 17% of the measured changes, within our bar of 50%. HSE06's gap of amorphous InGaZnO₄ is 21% under measured ones, and DD-PBE0's and HISS's are 8 to 9% over."], "members": [{"member": "cell 1, site 120", "r²SCAN": -0.46, "HSE06": -0.38, "DD-PBE0": -1.27, "HISS": -1.4, "HSE06, relaxed": -0.46}, {"member": "cell 2, site 138", "r²SCAN": -0.08, "HSE06": -0.07, "DD-PBE0": -0.94, "HISS": -0.89, "HSE06, relaxed": -0.16}, {"member": "cell 3, site 113", "r²SCAN": -0.58, "HSE06": -0.55, "DD-PBE0": -1.42, "HISS": -1.43, "HSE06, relaxed": -0.64}, {"member": "cell 4, site 130", "r²SCAN": -0.48, "HSE06": -0.49, "DD-PBE0": -1.37, "HISS": -1.38, "HSE06, relaxed": -0.6}, {"member": "cell 5, site 73", "r²SCAN": 0.02, "HSE06": 0.04, "DD-PBE0": -0.84, "HISS": -0.9, "HSE06, relaxed": -0.04}, {"member": "cell 6, site 112", "r²SCAN": -0.47, "HSE06": -0.57, "DD-PBE0": -1.5, "HISS": -1.71, "HSE06, relaxed": -0.66}, {"member": "cell 7, site 109", "r²SCAN": 0.05, "HSE06": 0.15, "DD-PBE0": -0.74, "HISS": -0.86, "HSE06, relaxed": 0.04}, {"member": "cell 8, site 99", "r²SCAN": -0.16, "HSE06": -0.12, "DD-PBE0": -0.98, "HISS": -1.02, "HSE06, relaxed": -0.2}], "agreement": {"margin": 0.05, "all methods": {"on_each_member's_sign": {"agree": 6, "disagree": 1, "too_close_to_tell": 1}, "on_each_pair's_order": {"agree": 18, "disagree": 1, "too_close_to_tell": 9}}, "HSE06 against r²SCAN": {"on_each_member's_sign": {"agree": 6, "disagree": 0, "too_close_to_tell": 2}, "on_each_pair's_order": {"agree": 22, "disagree": 0, "too_close_to_tell": 6}, "mean_difference": 0.0212, "mean_absolute_difference_as_percent_of_the_mean_size": 17.0, "mean_absolute_difference_in_changes_between_members_as_percent_of_their_mean_size": 23.3}, "DD-PBE0 against r²SCAN": {"on_each_member's_sign": {"agree": 6, "disagree": 0, "too_close_to_tell": 2}, "on_each_pair's_order": {"agree": 21, "disagree": 1, "too_close_to_tell": 6}, "mean_difference": -0.863, "mean_absolute_difference_as_percent_of_the_mean_size": 300.0, "mean_absolute_difference_in_changes_between_members_as_percent_of_their_mean_size": 26.5}, "HISS against r²SCAN": {"on_each_member's_sign": {"agree": 6, "disagree": 0, "too_close_to_tell": 2}, "on_each_pair's_order": {"agree": 19, "disagree": 1, "too_close_to_tell": 8}, "mean_difference": -0.929, "mean_absolute_difference_as_percent_of_the_mean_size": 323.0, "mean_absolute_difference_in_changes_between_members_as_percent_of_their_mean_size": 43.6}, "HSE06, relaxed against r²SCAN": {"on_each_member's_sign": {"agree": 6, "disagree": 0, "too_close_to_tell": 2}, "on_each_pair's_order": {"agree": 21, "disagree": 0, "too_close_to_tell": 7}, "mean_difference": -0.07, "mean_absolute_difference_as_percent_of_the_mean_size": 24.3, "mean_absolute_difference_in_changes_between_members_as_percent_of_their_mean_size": 23.9}}}]}